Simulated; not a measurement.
{"formula": "La2IrPt3Sb4", "space_group": "P-4m2", "property": "Mössbauer parameters", "of": {"nucleus": "193Ir"}, "method": {"name": "r²SCAN", "program": "dft", "known_error": "These runs use's own PAW data, which differ from the ground state's."}, "notes": ["Spin–orbit coupling is left out, which can move the gradients at and beside Ir, Pt and Sb. In our tests it moved some heavy elements' by next to nothing, and Bi's in Bi₂Se₃ by over half."], "structure": {"cell": {"a": 4.673, "c": 10.44}, "sites": [["La", "2g", 0, 0.5, 0.2362], ["Ir", "1a", 0, 0, 0], ["Pt", "1b", 0.5, 0.5, 0], ["Pt", "2g", 0, 0.5, 0.6247], ["Sb", "1c", 0.5, 0.5, 0.5], ["Sb", "1d", 0, 0, 0.5], ["Sb", "2g", 0, 0.5, 0.8745]], "relaxed_in": "r²SCAN", "starting_structure": "a calculated one from the Alexandria database"}, "values": {"sites": {"Ir": {"isomer_shift_mm_per_s": -1.03, "quadrupole_splitting_mm_per_s": -2.37, "Vzz_1e21_V_per_m2": -15.4, "asymmetry": 0, "Vzz_axis": "along c"}}}, "ground_state": {"method": "r²SCAN", "program": "dft", "energy_above_hull_meV_per_atom": 85, "magnetic_order": "none"}, "notes_on_the_results": {"notes": ["The parameters are for atoms at rest. Velocities are for the γ ray of 73 keV. The splitting has the sign of eQVzz, for the ground level's tabulated quadrupole moment Q of +751 mb (Stone, IAEA, INDC(NDS)-0833, 2021).", "By Löwdin's projections in the DFT code, Ir's d orbitals hold 8.28 electrons, and dxy + dx²−y² − (dxz + dyz)/2 − dz² is +0.01, with z along the axis of Vzz. These counts move charge from anions to cations, so they compare only between sites with like neighbours, and to about 0.03 electron. A positive imbalance makes Vzz more positive, but uneven p orbitals, which aren't counted, often outweigh it.", "The isomer shift is against Ir metal, from the density at the nucleus by a straight line that is fitted to the measured shifts of 7 sites. So few sites make the known error itself unsure, and five of them are complex ions, which we calculated in salts of our own choice."]}, "run_times": {"this_property": ["r²SCAN single point with electric field gradients (10 atoms, 1,690 k-points): 3.5 min on 4 vCPUs (Intel Xeon).", "r²SCAN single point with electric field gradients on a coarser k-mesh as a check (10 atoms, 784 k-points): 1.9 min on 4 vCPUs (Intel Xeon).", "r²SCAN single point (10 atoms, 384 k-points): 38 s on 4 vCPUs (AMD EPYC).", "Together these used 24 vCPU-minutes."]}}